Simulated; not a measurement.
{"material": "amorphous SiO₂/largely crystalline HfO₂ with an oxide layer of 75% Tc and 25% B", "family": "dipole layers between amorphous silica and largely crystalline hafnia", "design": {"dopant": "B", "codopant": "Tc", "share": 75}, "added_cations_1e14_per_cm2": {"B": 1.81, "Tc": 5.44}, "method": "Learned potentials made this structure. NEP89 quenched the two films, and PET-MAD relaxed them, and then, with every mass set to 25 u, melted the middle of the stack at 5000 K, held it at 3200 K for 4.5 ps, cooled it to 1400 K in 9 ps and then to 100 K, and relaxed it. r²SCAN at 500 eV (PAW, Γ point, dipole correction) then relaxed it for up to 12 steps, towards 0.12 eV/Å. Atoms tagged 0 stayed where the potentials put them, and those tagged 2 moved as one body. The undoped stacks' and crystalline oxides' values were calculated beforehand in the DFT code, with the same PAW files. A threshold shift is the vacuum step of a blank, which is the same stack with a layer of HfO₂, less this stack's. In trials with Tc alone, no chain of bonds joined the silica to the hafnia in 8 of 11 cells. The shift of such a cell is that of two separate faces with the oxide between them, and not of a bonded gate stack.", "check_against_measurements": "This method missed its check: for six elements, differences between mean shifts were 0.32 V off, where 0.25 was allowed and predicting no change gives 0.44. That supports a large change's direction, and not its size. The other quantities are unchecked. No measured shift was compared for B. No measured shift was compared for Tc.", "limits": "There is no silicon channel, gate metal or fixed charge, and the layer was put at the interface by hand. The potentials have no explicit long-range electrostatics. PET-MAD's energies favour large dipoles more than r²SCAN's do, so it probably exaggerates differences between layers. The slab's free faces can set its gap. The melt's height is fixed by an assumed volume for each oxide, which the added thickness mostly repeats.", "note": "This is one small glass. Its step scatters from glass to glass by 0.6 to 1.2 V, depending on the layer, so only the mean of many is a prediction. A state's shares are as the DFT code divides it among the atoms, and another division would give other shares.", "zero_of_the_shifts": "The blank only adds HfO₂ to HfO₂, which should shift nothing, yet its vacuum step lies 0.26 ± 0.05 V from that of the stack with no layer, for an unknown cause. So the zero of these shifts is unsure by about that much, and those from the blank were mostly more negative than the measured ones.", "left_out_of_the_mean_because": "the gap was under 0.2 eV", "r2SCAN": {"vacuum_step_hafnia_less_silica_eV": -0.638, "slab_gap_eV": 0.001, "highest_filled_state_shares": {"O": 0.48, "Si": 0.03, "Hf": 0.0, "B": 0.0, "Tc": 0.49}, "lowest_empty_state_shares": {"O": 0.96, "Si": 0.0, "Hf": 0.03, "B": 0.0, "Tc": 0.0}, "threshold_shift_V": -0.638, "largest_force_left_eV_per_angstrom": 0.202, "dopants": {"B": {"effective_coordination_number": 2.44, "oxygen_bond_angstrom": 1.315, "share_of_its_oxygens_on_Si": 0.0, "share_of_its_oxygens_on_Hf": 0.8}, "Tc": {"effective_coordination_number": 3.89, "oxygen_bond_angstrom": 1.739, "share_of_its_oxygens_on_Si": 0.2, "share_of_its_oxygens_on_Hf": 0.36}}, "Si_O_Si_bridges": 45, "oxygens_on_one_Si": 6, "O_O_bonds": 0}, "structure_from_the_learned_potentials": {"cell_angstrom": [10.5, 10.5, 32.0], "elements": "O O O O O O Si O Si Si Si O O O O O Si Si Si O O O O O O Si Si Si O O O Si O O O O Si O O O O Si O O O O Si Si O O Si Si O O Si O O O O O Si Si Si Si O O O Si O O O Si O O Hf O O Hf Hf Hf O O O Hf O O O O Hf O O O Hf O O Hf O O O O Hf O Hf O O Hf O O O O O O Hf Hf Hf O Hf Hf O O O Hf Hf O Hf O O O Hf O Hf O O O O O O O O Hf Hf O O Hf O O O O O B O Tc O O Tc O B Tc Tc O O O O O O Tc O O Tc O O O O O O O", "tags": "01000110010010111010110110011101111010000110111101110000110000011010101022221112112112212212212122211122122221112211111112221112121121212122221111111111111111111111111111111111", "positions_angstrom": [[2.609, 7.785, 8.503], [6.906, 5.156, 11.939], [5.663, 5.964, 8.72], [4.306, 8.141, 6.554], [8.296, 1.01, 6.391], [7.447, 7.78, 12.416], [9.859, 10.359, 12.509], [8.242, 5.737, 7.714], [5.286, 4.387, 8.653], [10.086, 4.653, 12.023], [10.488, 8.053, 6.668], [6.395, 3.799, 7.644], [2.985, 3.056, 11.909], [2.153, 3.563, 5.934], [5.648, 3.813, 10.098], [1.413, 9.852, 9.446], [2.452, 4.542, 11.572], [8.825, 5.439, 6.228], [1.317, 8.244, 9.301], [3.838, 4.085, 7.991], [4.4, 1.55, 10.054], [3.394, 5.866, 11.695], [0.274, 1.742, 6.224], [7.714, 2.609, 11.525], [0.314, 9.168, 12.944], [6.728, 1.001, 6.721], [0.624, 3.317, 6.468], [4.927, 9.766, 12.065], [7.736, 6.84, 10.012], [9.908, 0.065, 10.919], [6.477, 1.127, 8.349], [5.448, 0.431, 9.451], [1.131, 4.818, 12.476], [5.944, 10.217, 10.843], [5.403, 2.792, 12.36], [6.797, 8.0, 7.738], [0.784, 3.488, 9.59], [1.538, 8.068, 6.15], [9.853, 0.628, 8.419], [2.889, 5.972, 6.479], [6.051, 10.086, 6.297], [2.813, 7.402, 11.788], [10.037, 3.94, 10.542], [4.785, 4.361, 5.574], [3.94, 0.544, 12.374], [1.079, 1.921, 9.897], [4.165, 1.98, 11.654], [0.326, 0.513, 9.683], [9.567, 6.902, 5.93], [2.014, 4.441, 10.017], [7.354, 8.962, 13.563], [7.83, 6.483, 11.587], [9.976, 4.324, 5.899], [4.895, 9.647, 8.619], [7.15, 6.618, 8.532], [6.222, 2.207, 5.737], [0.095, 9.897, 15.275], [1.54, 7.58, 10.767], [7.487, 4.775, 5.465], [0.604, 3.731, 8.023], [3.409, 4.463, 6.457], [5.507, 8.925, 7.3], [6.265, 3.812, 6.023], [6.44, 3.676, 11.492], [5.803, 9.464, 13.369], [0.049, 7.833, 8.32], [9.316, 3.782, 13.16], [2.859, 7.511, 6.919], [9.367, 6.087, 11.928], [9.984, 9.557, 6.319], [7.686, 2.056, 14.563], [9.77, 0.587, 6.812], [8.915, 3.599, 24.521], [1.922, 8.85, 24.528], [7.165, 10.263, 25.006], [3.665, 1.204, 26.535], [3.243, 7.71, 21.918], [1.852, 9.496, 22.151], [1.765, 2.633, 22.389], [5.417, 2.35, 26.109], [7.907, 2.965, 18.193], [5.394, 0.69, 21.216], [3.671, 8.895, 26.486], [8.922, 0.655, 22.146], [6.448, 7.502, 22.27], [1.918, 6.128, 24.718], [7.168, 6.454, 26.53], [9.009, 6.021, 21.602], [7.167, 5.013, 25.005], [1.918, 3.6, 24.524], [7.079, 10.35, 22.956], [5.42, 3.597, 24.522], [3.666, 10.262, 25.009], [3.65, 2.296, 22.964], [8.917, 8.848, 24.524], [9.068, 7.751, 22.466], [0.169, 6.454, 26.532], [5.416, 0.876, 24.72], [7.168, 1.205, 26.531], [7.084, 4.844, 22.944], [3.26, 7.848, 19.73], [10.216, 1.339, 13.162], [8.916, 2.351, 26.106], [3.668, 3.645, 26.48], [1.539, 6.415, 20.213], [1.919, 7.599, 26.11], [1.918, 0.877, 24.72], [0.167, 1.205, 26.533], [3.669, 6.452, 26.531], [3.682, 5.283, 22.909], [3.816, 1.789, 19.471], [6.736, 6.083, 17.476], [0.167, 10.264, 25.009], [3.668, 5.013, 25.004], [5.5, 5.754, 21.959], [1.047, 6.068, 17.446], [5.538, 2.277, 22.575], [0.654, 5.013, 19.111], [4.285, 5.927, 20.257], [7.651, 2.352, 22.205], [10.191, 2.33, 22.436], [5.418, 7.6, 26.106], [1.917, 2.35, 26.108], [0.166, 8.896, 26.484], [5.455, 9.26, 22.291], [6.108, 0.653, 18.504], [0.391, 4.818, 22.904], [8.917, 0.874, 24.718], [1.909, 6.139, 22.17], [5.416, 8.848, 24.521], [3.92, 4.012, 19.715], [9.162, 1.14, 20.078], [5.418, 6.125, 24.716], [1.891, 9.128, 20.221], [7.165, 8.896, 26.481], [7.604, 8.006, 19.152], [7.167, 3.647, 26.482], [3.709, 10.015, 22.96], [0.164, 3.647, 26.479], [0.167, 5.015, 25.006], [8.918, 7.6, 26.109], [8.918, 6.127, 24.718], [6.831, 5.519, 20.173], [8.946, 4.052, 22.317], [5.382, 2.529, 15.95], [3.782, 9.791, 18.419], [2.247, 8.662, 15.655], [5.2, 3.681, 18.183], [0.055, 10.221, 22.985], [2.38, 6.008, 17.717], [8.254, 10.318, 12.874], [1.078, 8.328, 14.51], [2.645, 4.724, 18.276], [9.532, 3.738, 20.236], [4.752, 0.317, 19.41], [2.216, 7.531, 13.293], [5.312, 3.093, 17.038], [0.223, 10.342, 17.017], [7.624, 6.355, 18.868], [1.835, 0.922, 21.545], [1.666, 0.643, 17.285], [4.946, 9.005, 20.307], [7.945, 8.644, 14.952], [0.58, 7.656, 22.535], [3.21, 7.044, 17.866], [9.303, 2.474, 18.956], [3.993, 8.493, 11.606], [9.281, 5.761, 18.621], [8.5, 2.092, 13.152], [0.303, 3.019, 18.21], [5.253, 3.692, 21.249], [9.445, 0.927, 17.5], [0.112, 7.106, 15.044], [8.799, 9.262, 21.335], [0.2, 8.959, 17.945], [2.08, 3.901, 20.794]]}, "structure_after_r2SCAN": {"cell_angstrom": [10.5, 10.5, 32.0], "elements": "O O O O O O Si O Si Si Si O O O O O Si Si Si O O O O O O Si Si Si O O O Si O O O O Si O O O O Si O O O O Si Si O O Si Si O O Si O O O O O Si Si Si Si O O O Si O O O Si O O Hf O O Hf Hf Hf O O O Hf O O O O Hf O O O Hf O O Hf O O O O Hf O Hf O O Hf O O O O O O Hf Hf Hf O Hf Hf O O O Hf Hf O Hf O O O Hf O Hf O O O O O O O O Hf Hf O O Hf O O O O O B O Tc O O Tc O B Tc Tc O O O O O O Tc O O Tc O O O O O O O", "tags": "01000110010010111010110110011101111010000110111101110000110000011010101022221112112112212212212122211122122221112211111112221112121121212122221111111111111111111111111111111111", "positions_angstrom": [[2.609, 7.785, 8.503], [6.838, 5.166, 11.939], [5.663, 5.964, 8.72], [4.306, 8.141, 6.554], [8.296, 1.01, 6.391], [7.392, 7.797, 12.41], [9.808, 10.317, 12.494], [8.242, 5.737, 7.714], [5.286, 4.387, 8.653], [10.03, 4.635, 12.033], [10.488, 8.053, 6.668], [6.395, 3.799, 7.644], [2.938, 3.067, 11.883], [2.153, 3.563, 5.934], [5.632, 3.798, 10.09], [1.432, 9.866, 9.412], [2.399, 4.556, 11.58], [8.825, 5.439, 6.228], [1.316, 8.255, 9.295], [3.838, 4.085, 7.991], [4.36, 1.552, 10.024], [3.334, 5.883, 11.719], [0.274, 1.742, 6.224], [7.678, 2.626, 11.538], [0.165, 9.084, 13.007], [6.728, 1.001, 6.721], [0.624, 3.317, 6.468], [4.863, 9.786, 12.042], [7.725, 6.838, 10.019], [9.926, -0.025, 10.903], [6.477, 1.127, 8.349], [5.43, 0.442, 9.44], [1.074, 4.821, 12.48], [5.906, 10.241, 10.846], [5.35, 2.779, 12.345], [6.797, 8.0, 7.738], [0.75, 3.493, 9.597], [1.538, 8.068, 6.15], [9.853, 0.628, 8.419], [2.889, 5.972, 6.479], [6.051, 10.086, 6.297], [2.768, 7.417, 11.802], [9.996, 3.942, 10.544], [4.785, 4.361, 5.574], [3.866, 0.554, 12.336], [1.04, 1.926, 9.923], [4.114, 1.991, 11.623], [0.327, 0.503, 9.678], [9.567, 6.902, 5.93], [1.964, 4.466, 10.024], [7.278, 8.996, 13.532], [7.774, 6.48, 11.599], [9.976, 4.324, 5.899], [4.895, 9.647, 8.619], [7.15, 6.618, 8.532], [6.222, 2.207, 5.737], [-0.037, 9.719, 15.374], [1.503, 7.614, 10.78], [7.487, 4.775, 5.465], [0.604, 3.731, 8.023], [3.409, 4.463, 6.457], [5.507, 8.925, 7.3], [6.265, 3.812, 6.023], [6.399, 3.67, 11.501], [5.731, 9.492, 13.354], [0.049, 7.833, 8.32], [9.299, 3.735, 13.181], [2.859, 7.511, 6.919], [9.299, 6.063, 11.965], [9.984, 9.557, 6.319], [7.617, 2.072, 14.571], [9.77, 0.587, 6.812], [8.842, 3.432, 24.581], [1.849, 8.683, 24.588], [7.092, 10.097, 25.067], [3.592, 1.037, 26.595], [3.077, 7.55, 21.968], [1.778, 9.273, 22.296], [1.668, 2.641, 22.516], [5.344, 2.184, 26.169], [7.653, 2.817, 18.335], [5.369, 0.633, 21.319], [3.598, 8.728, 26.546], [8.856, 0.43, 22.107], [6.339, 7.378, 22.353], [1.845, 5.962, 24.779], [7.095, 6.288, 26.591], [8.833, 5.829, 21.795], [7.094, 4.847, 25.065], [1.845, 3.434, 24.584], [7.109, 10.135, 23.014], [5.347, 3.43, 24.582], [3.593, 10.096, 25.07], [3.612, 2.212, 22.839], [8.844, 8.681, 24.585], [8.993, 7.616, 22.547], [0.095, 6.288, 26.593], [5.342, 0.71, 24.781], [7.094, 1.038, 26.591], [6.847, 4.511, 22.934], [3.148, 7.808, 19.784], [10.171, 1.292, 13.127], [8.843, 2.185, 26.166], [3.595, 3.479, 26.54], [1.324, 6.351, 20.217], [1.846, 7.432, 26.171], [1.844, 0.711, 24.78], [0.093, 1.039, 26.593], [3.596, 6.286, 26.591], [3.621, 5.101, 22.948], [3.723, 1.743, 19.579], [6.671, 5.955, 17.281], [0.094, 10.098, 25.069], [3.594, 4.847, 25.065], [5.379, 5.686, 21.912], [0.884, 6.061, 17.433], [5.582, 2.469, 22.575], [0.439, 5.019, 19.079], [4.024, 5.836, 20.335], [7.597, 2.139, 22.19], [10.127, 2.139, 22.359], [5.345, 7.434, 26.167], [1.844, 2.184, 26.169], [0.093, 8.729, 26.544], [5.422, 9.187, 22.382], [6.023, 0.571, 18.634], [0.335, 4.587, 22.95], [8.844, 0.708, 24.778], [1.832, 5.937, 22.119], [5.342, 8.682, 24.582], [3.75, 3.908, 19.676], [9.143, 1.03, 20.044], [5.345, 5.959, 24.776], [1.764, 9.059, 20.35], [7.092, 8.73, 26.541], [7.36, 8.127, 18.754], [7.094, 3.481, 26.543], [3.635, 9.849, 23.021], [0.091, 3.48, 26.54], [0.094, 4.848, 25.066], [8.845, 7.434, 26.17], [8.845, 5.96, 24.779], [6.616, 5.778, 20.068], [8.859, 3.873, 22.374], [5.338, 3.394, 15.623], [3.707, 9.717, 18.57], [1.975, 8.354, 15.829], [4.982, 3.773, 18.094], [-0.039, 10.041, 23.015], [2.213, 5.965, 17.75], [8.189, 10.354, 12.839], [0.941, 8.187, 14.53], [2.418, 4.666, 18.306], [9.383, 3.681, 20.257], [4.677, 0.261, 19.558], [2.193, 7.568, 13.33], [5.178, 3.596, 16.824], [-0.095, 10.151, 17.134], [7.427, 6.458, 18.688], [1.854, 0.823, 21.808], [1.372, 0.303, 17.594], [4.85, 8.908, 20.434], [7.88, 8.738, 14.929], [0.486, 7.44, 22.606], [3.066, 6.979, 17.94], [9.135, 2.418, 18.984], [3.945, 8.502, 11.6], [9.096, 5.866, 18.695], [8.457, 2.067, 13.178], [0.033, 3.02, 18.117], [5.231, 3.673, 21.092], [9.204, 0.879, 17.424], [-0.053, 6.914, 14.861], [8.754, 9.056, 21.304], [-0.386, 8.813, 18.082], [1.958, 3.862, 20.889]]}, "run_times": ["melt and quench of 2 cells with the learned potential PET-MAD, 64 runs (176 atoms): 3,810 to 7,221 s each on 4 vCPUs (AMD EPYC).", "r²SCAN relaxation, 127 runs (176 atoms): 197 to 989 s each on 16 vCPUs (AMD EPYC, Intel Xeon).", "HSE06 single point, 3 runs (176 atoms): 1,290 to 1,454 s each on 16 vCPUs (AMD EPYC, Intel Xeon)."]}